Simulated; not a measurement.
{"formula": "La2W2O9", "space_group": "P-1", "property": "point defect", "of": {"defect": "Nb on W's site", "site": ["W", "2i", 0.3435, 0.3543, 0.7971]}, "method": {"name": "DD-RSH-CAM supercell at one k-point, with the atoms held where r²SCAN left them after a search in PBEsol, and corrected for its size", "program": "VASP 6.6.1, with our DFT code for the band gap and the permittivities, and pydefect 0.10.1 for the correction", "known_error": "Four deep acceptors' levels were 0.4 to 1.2 eV deeper than measured."}, "notes": ["Charges from +1 to −1 were calculated, in a supercell of 78 atoms whose images lie 9.7 Å apart. There, at one mean-value k-point, away from Γ, VASP relaxed nine defect structures with PBEsol, and then, with r²SCAN, the best at each charge that the defect held. A relaxation stops, often at its first step in the second functional, once it is predicted to gain under 4 meV more in the first or 8 meV in the second, and that gain is counted. One that runs out of steps may have up to 50 meV left. The size correction (after Kumagai and Oba) uses a static permittivity of 15 to 39 by axis. Of two sites it is on the one that is lowest at a charge of −1, by 0.22 eV in PBEsol. Its other charges were started only there, and on another site its levels may differ.", "Where Nb has a partly filled d or f shell, its levels are less sure, since its structures and spins are r²SCAN's, and a hybrid too can misplace such a shell.", "This Nb has no valence electron left to give once the defect's charge is −1, so at +1 the further holes are on the host's atoms, some of which may have formed a new bond. Only the nearest neighbours are listed, so longer bonds may be left out.", "The remaining notes are on the crystal's structure and ground state.", "In a wide-gap oxide of Ti, V, Nb, Ta, Mo or W, the gap in r²SCAN is typically 0 to 15% below the measured edge of absorption, by our tests."], "caution": "Some of these results are doubtful; see the notes after them.", "structure": {"cell": {"a": 7.048, "b": 7.292, "c": 7.304, "alpha": 70.42, "beta": 83.41, "gamma": 84.98}, "sites": [["La", "2i", 0.124, 0.4123, 0.2708], ["La", "2i", 0.3427, 0.8486, 0.742], ["W", "2i", 0.2219, 0.9385, 0.2711], ["W", "2i", 0.3435, 0.3543, 0.7971], ["O", "2i", 0.0091, 0.0955, 0.2288], ["O", "2i", 0.1581, 0.7459, 0.4909], ["O", "2i", 0.1545, 0.354, 0.65], ["O", "2i", 0.1818, 0.5282, 0.9038], ["O", "2i", 0.2275, 0.8181, 0.0887], ["O", "2i", 0.3127, 0.0899, 0.4166], ["O", "2i", 0.3564, 0.1973, 0.0544], ["O", "2i", 0.4786, 0.4649, 0.292], ["O", "2i", 0.4873, 0.1542, 0.7233]], "relaxed_in": "r²SCAN", "starting_structure": "a measured one from the Crystallography Open Database"}, "values": {"host_band_gap_eV": 5.59, "stable_charges": [1, 0, -1], "transition_levels": [{"charges": "+1/0", "above_valence_band_eV": 1.52, "below_conduction_band_eV": 4.08}, {"charges": "0/-1", "above_valence_band_eV": 1.8, "below_conduction_band_eV": 3.79}]}, "ground_state": {"method": "r²SCAN", "program": "our DFT code", "energy_above_hull_meV_per_atom": 0, "magnetic_order": "none"}, "notes_on_the_results": {"notes": ["VASP then ran DD-RSH-CAM on three of the defect's structures and on the perfect cell, with the atoms held. Those are the states that were stable in r²SCAN or might become so, and the hybrid hasn't tested any other charge. The valence-band top is the perfect cell's highest level, moved by r²SCAN's step from its k-point to the true top, and the gap of 5.6 eV is DD-RSH-CAM's by our DFT code. These values leave out spin–orbit coupling, which narrows the ground state's gap by 0.02 eV. DD-RSH-CAM's share of exact exchange falls from 100% at short range to 22% at long range, which is the inverse of the crystal's electronic permittivity, and is half way between at 0.3 Å. Where a band edge is made of d levels whose shell isn't full, DD-RSH-CAM's gap can be far too wide: by 1 to 3 eV in the monoxides from MnO to NiO (Liu et al., 2020, J. Phys.: Condens. Matter 32, 015502). In our tests it is 0.7 eV too wide in TiO₂, whose shell is empty, and in LiCoO₂, whose cobalt has no moment, it is 6.5 eV where HSE06 gives 4.2.", "As the Fermi level rises through the gap, the defect's charge goes from +1 to 0, then −1. (+1/0) lies 1.52 eV above the valence-band top and 4.08 eV below the conduction-band bottom. (0/−1) lies 1.80 eV above the valence-band top and 3.79 eV below the conduction-band bottom.", "Counting from the valence-band top, the study from r²SCAN's energies, in HSE06's gap of 4.5 eV, has (+1/0) at 0.36 eV; (0/−1) at 1.05 eV. That puts (+1/0) 4.13 eV and (0/−1) 3.44 eV below HSE06's conduction-band bottom.", "At a charge of −1, it has 5 O at 1.89 to 2.02 Å, where W had 5 O at 1.81 to 1.93 Å. At a charge of 0, with one unpaired electron and 73% of the atoms' spin on two O, it has 5 O at 1.87 to 2.02 Å, where W had 5 O at 1.81 to 1.93 Å. At a charge of +1, it has 5 O at 1.84 to 2.06 Å, where W had 5 O at 1.81 to 1.93 Å, and lies 0.3 Å off the site, and 2 O atoms have moved 1.0 to 1.3 Å off their sites.", "At a charge of +1, DD-RSH-CAM leaves a force of 1.2 eV/Å, net of any in the perfect cell, on an atom, so that state might gain up to some tenths of an eV by relaxing.", "In the study in r²SCAN, the last hole at a charge of +1 is bound hardly more deeply, if at all, than one that traps itself in the perfect crystal, which gains 0.83 eV with its self-interaction avoided. So it may belong or pass to the host, and that charge may not be stable.", "Another form of this crystal is 4 meV per atom lower, so this one may be unstable to a distortion that this supercell can't hold."]}, "run_times": {"this_property": ["Our DFT code, r²SCAN DFPT permittivity and Born charges with their ground state (26 atoms, 36 k-points, further k-points of its own for the field's response): 4 s on one H100 GPU.", "Our DFT code, RPA@r²SCAN dielectric matrix at one q-point with its ground state (26 atoms, 2 k-points, 1,464 empty bands, 150 eV screening cutoff): 60 s on 16 vCPUs (AMD EPYC).", "Our DFT code, DD-RSH-CAM single point (26 atoms, 3×3×3 k-mesh): 2.7 min on 16 vCPUs (AMD EPYC).", "Our DFT code, DD-RSH-CAM's screened stand-in single point with band energies (26 atoms, 3×3×3 k-mesh, bands at 1 k-point): 3.4 min on 16 vCPUs (AMD EPYC).", "Our DFT code, r²SCAN single point (26 atoms, 36 k-points): 26 s on 4 vCPUs (Intel Xeon Platinum 8259CL).", "Our DFT code, HSE06 single point with band energies (26 atoms, 3×3×3 k-mesh, bands at 1 k-point): 2.2 min on 16 vCPUs (AMD EPYC).", "Our DFT code, r²SCAN single point with band energies (26 atoms, 60 k-points, bands at 4 k-points): 65 s on 4 vCPUs (Intel Xeon Platinum 8259CL).", "Our DFT code, r²SCAN DFPT Γ-point phonons, permittivity and Born charges with their ground state (26 atoms, 36 k-points, further k-points of its own for the field's response): 6 s on one H100 GPU.", "pydefect, finite-size charge corrections, 10 runs: 2 to 3 s each on 4 vCPUs, summing to 25 s.", "Its runs, timed or not, include those on the perfect crystal, and the semilocal search for the defect's structures."]}}